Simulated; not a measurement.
{"property": "binding of a point defect to a dislocation", "host": "AlAs", "host_structure": "zinc-blende", "dislocation": "30° Shockley partial", "burgers_vector": "1/6⟨112⟩, 2.32 Å long", "line": "⟨110⟩", "glide_plane": "{111}", "core": "Al core", "form": "glide set, with its core atoms paired along the line", "defect": "Se in place of As", "series": ["Substitutes for As, and its vacancy, at the 30° Shockley partial (Al core) in AlAs, by defect", "Se in place of As at the dislocations of AlAs, by dislocation"], "definition": "The defect's energy in the perfect crystal less that at its best place found at the core, each over the same cell without it, so that a positive value means attraction. The defect is defined by the atoms added and removed, and may take any shape. The main value has the Fermi level at the middle of each method's own gap, and on each side the charge that HSE06 makes stable there, among those found. The cores' own bands keep their filling.", "cell": "A periodic cell of 576 atoms, 16.1 Å long along the line, has two straight dislocations of opposite sign, joined by a ribbon of intrinsic stacking fault. Each lies 19 Å from the nearest other, and the cell was strained to cancel its mean stress, except along the line. The two cores are chemically unlike, and can carry opposite charges, which shifts each one's electrostatic potential. One dislocation takes the defect.", "method": "Plane-wave PAW DFT in our DFT code, at 0 K, with no vibrations or spin–orbit coupling. Every run has a cutoff of 330 eV (the middle of its fade, and below the program's default for many elements), with our DFT code's larger frozen core for As, and Gaussian smearing of 0.01 eV. r²SCAN relaxed the structures, at its own lattice. The values in HSE06 and a dielectric-dependent r²SCAN hybrid (12.1% exact exchange, which is 1/ε∞ in r²SCAN) are single points on those. Each supercell's energy follows our DFT code's search for lower electronic states, magnetic ones included. The reference is a perfect supercell of 576 atoms with the same length along the line. Forces are under 0.02 eV/Å, at the k-point (¼, ¼, ¼). Charged cells have Kumagai and Oba's correction, with r²SCAN's static permittivity (a mean of 10.3), and the two cells are aligned by the potential at the atoms farthest from the cores. A charge counts only where our own test finds its carriers bound to the defect, and not spread through the cell or along a core. A carrier that only a hybrid's own relaxation would trap is missed.", "search": "At the core the learned potential PET-MAD made 68 relaxations, from unlike sites and from random leaps. At each charge of the main search another learned potential relaxed 48 starts. DFT relaxed 22 structures: the lowest of those and some sites picked for their strain or bonding, and at other charges its own lowest and some with a bond opened. The perfect crystal was searched likewise, with 5 in DFT.", "known_errors": "This kind of calculation missed its small check against measurements. In Si, r²SCAN binds neutral O 44% and neutral B 90% more strongly than measured, and neutral Au 53% more weakly, though measurements average over sites. A weaker check of sites, mostly against images of nitride alloys, passed with 9 of 10: in eight cases in GaN, AlN and diamond (four from one experiment) r²SCAN puts the solute on the observed side of the core, as its size alone would, and in GaN it picks the dislocation that gathers more Al, but not the one that gathers more Mg. Binding energies in other hosts, and the charge levels, are unchecked. In 15 repeats, a cell with 1.8 times the atoms changed r²SCAN's binding by 0.025 eV (3%) on average, and by up to 0.08 eV (20%) for a charged dopant in GaAs. In 5, a longer line changed it by 0.016 eV (1%) on average. In 29 random cases, two searches from different seeds, one twice as wide and neither with exchanges of atoms, gave main values within 0.05 eV in 25. For a vacancy and an interstitial in SiC they differed by 0.6 and 0.7 eV (19 and 66%). In 6 cases the energy at some charge differed by over 0.1 eV, so the other charges and the levels are less sure. On 67 bindings in 14 semiconductors, r²SCAN in VASP differed by 0.024 eV (2%) on average, and at most by 0.18 eV (43%), for Cu in InP. That leaves out five in which VASP ended in another spin state, and those in which it gave no value. In 58 tests of r²SCAN, PBEsol and RPBE on small cells, these settings gave forces within 0.5% of those at 600 eV with the default cores.", "doubts": ["A charged defect's binding here includes the electrostatic potential of a charged line, which depends on the distance to the other core, and in a real crystal on its screening."], "charge": {"at_the_core": 1, "in_the_perfect_crystal": 1}, "binding_energy_eV": {"r²SCAN": 0.4, "HSE06": 0.41, "dielectric-dependent r²SCAN hybrid": 0.41}, "agreement": "All find attraction. They span 0.01 eV, or 2% of their mean size.", "by_charge": {"+3": {"r²SCAN at the core": "4 Al at 2.48–2.55 Å, 0.0 μB, but not stable while the clean core is neutral, so the core itself may hold these carriers", "r²SCAN in the perfect crystal": "not calculated"}, "+2": {"r²SCAN at the core": "4 Al at 2.48–2.55 Å, 1.0 μB, but not stable while the clean core is neutral, so the core itself may hold these carriers", "r²SCAN in the perfect crystal": "not calculated"}, "+1": {"r²SCAN at the core": "4 Al at 2.49–2.54 Å, 0.0 μB", "r²SCAN in the perfect crystal": "4 Al at 2.56 Å, 0.0 μB", "binding_eV": {"r²SCAN": 0.4, "HSE06": 0.41}}, "0": {"r²SCAN at the core": "changes the other dislocation's bonds, probably by passing carriers to it", "r²SCAN in the perfect crystal": "leaves electrons in a band"}, "−1": {"r²SCAN at the core": "changes the other dislocation's bonds, probably by passing carriers to it", "r²SCAN in the perfect crystal": "3 Al at 2.47 Å, 0.0 μB, and metastable, as freeing carriers to a band gains 0.50 eV"}}, "charge_levels": {"about": "Transitions between the charges that count, in eV above the perfect crystal's valence edge, so with no shallow, hydrogen-like ones. HSE06 has only the charges that r²SCAN makes stable, or nearly so, in or near its gap, at the core or in the crystal. The core's are given only within the window in which the clean core stays neutral, as judged by the clean array's bands and by opening a bond to trap two carriers.", "r²SCAN": {"crystal's_gap": 1.81, "in_the_perfect_crystal": "none found", "window": [0.69, 1.4], "at_the_core": "none found", "binding_eV_with_the_Fermi_level_at_the_window's_ends": [0.4, 0.4]}, "HSE06": {"crystal's_gap": 2.09, "in_the_perfect_crystal": "none found", "window": [0.86, 1.83], "at_the_core": "none found", "binding_eV_with_the_Fermi_level_at_the_window's_ends": [0.41, 0.41]}}, "by_place": {"about": "r²SCAN's binding at each unlike place that it relaxed, with the charge +1 there and in the perfect crystal. It leaves out 1 where the defect didn't hold that charge or the other dislocation changed, which may be lower.", "columns": ["x from the core's middle (Å)", "y", "the clean site's volume (% over the crystal's)", "nearest atoms", "binding (eV)"], "rows": [[0.1, 3.0, -1.0, "4 Al at 2.49–2.54 Å", 0.4], [0.1, 3.0, -0.2, "4 Al at 2.49–2.55 Å", 0.4], [-2.1, -0.5, -0.8, "4 Al at 2.50–2.56 Å", 0.35], [2.3, -0.5, 0.3, "4 Al at 2.51–2.58 Å", 0.33], [2.1, -0.4, 8.7, "4 Al at 2.55–2.62 Å", 0.27], [-1.0, 6.2, -2.2, "4 Al at 2.51–2.55 Å", 0.2], [-0.4, -3.7, 4.3, "4 Al at 2.50–2.74 Å", 0.08], [8.8, -10.4, 0.0, "4 Al at 2.55–2.56 Å", -0.01, "between the dislocations"]]}, "structures_in_r²SCAN": {"about": "Of the main states. Atoms are given in Å from the guest, with z along the line, and at the core y normal to {111}. The crystal's nearest neighbours are 2.46 Å apart. A Löwdin charge depends on its basis, and suits only a comparison of the two places.", "clean_core": {"period_ang": 8.03, "in_8.03_ang_of_line": {"rings_of_3_4_5_or_7_atoms": {"5": 3}, "atoms_without_their_four_usual_neighbours": {"Al bonded to 1 Al and 3 As": 2}}, "shortest_and_longest_bonds_ang": {"Al–As": [2.41, 2.56], "Al–Al": [2.59, 2.59]}, "least_and_greatest_bond_angle_deg": [87, 128]}, "at_the_core": {"ang_from_the_core's_middle": 3.0, "side": "the extra half-plane's (compressed)", "clean_site's_Voronoi_volume_percent_over_the_crystal's": -1.0, "clean_site's_neighbours": {"Al": 4}, "electron's_potential_energy_at_the_clean_site_over_the_far_atoms'_eV": 0.4, "nearest_atoms": "4 Al at 2.49–2.54 Å", "ang_off_its_site": 0.02, "host_atoms_that_moved_over_0.3_bonds": 0, "Lowdin_charge_e": -0.13, "moment_added_to_the_cell_muB": 0.0, "charge_correction_eV": 0.08, "atoms": ["Se 0.00 0.00 0.00", "Al -1.15 0.76 -2.07", "Al 2.39 0.74 -0.18", "Al -0.02 -2.44 0.71", "Al -1.15 0.81 2.12", "As -3.37 -0.16 -1.83", "As 3.41 -0.19 1.80", "As -1.12 3.18 -2.00", "As 2.34 3.17 -0.13", "As 1.97 -3.40 -0.42", "As -1.13 3.22 2.01", "As -3.36 -0.19 2.17", "As 0.06 -0.06 -4.01", "As 0.06 -0.03 4.03", "Al 0.05 -2.37 3.29", "As 3.42 -0.15 -2.22", "As -2.16 -3.46 0.27"]}, "in_the_perfect_crystal": {"nearest_atoms": "4 Al at 2.56 Å", "ang_off_its_site": 0.0, "host_atoms_that_moved_over_0.3_bonds": 0, "Lowdin_charge_e": -0.15, "moment_added_to_the_cell_muB": 0.0, "charge_correction_eV": 0.08, "atoms": ["Se 0.00 0.00 0.00", "Al 2.41 0.85 0.00", "Al -1.20 0.85 2.09", "Al -1.21 0.85 -2.09", "Al 0.00 -2.56 0.00", "As -1.15 3.29 -2.00", "As -3.48 -0.01 2.00", "As -1.15 3.29 2.00", "As -3.48 -0.01 -2.00", "As 3.47 -0.01 2.02", "As 3.47 -0.01 -2.02", "As 1.16 -3.27 -2.02", "As 2.31 3.29 0.00", "As -2.33 -3.27 0.00", "As 1.17 -3.27 2.02", "As 0.01 -0.01 -4.02", "As 0.01 -0.01 4.02"]}}, "run_times": ["r²SCAN relaxation of the host alone in the dipole's cell, with a search for lower electronic states, in our DFT code (576 atoms): 28 s on one H100.", "a search of a defect's sites and shapes, with the learned potential PET-MAD, 2 runs (576 atoms): 167 to 179 s each on 16 vCPUs (AMD EPYC).", "r²SCAN relaxation of the defect in the dipole's cell, with a search for lower electronic states, in our DFT code, 22 runs (576 atoms): 30 to 136 s each on one H100.", "relaxations with a learned potential, and not DFT, 8 runs (576 atoms): 2 to 14 s each on one shared H100.", "r²SCAN relaxation of the host after the guest has left, in the dipole's cell, with a search for lower electronic states, in our DFT code (576 atoms): 52 s on one H100.", "HSE06 single point of the defect in the dipole's cell, with a search for lower electronic states, in our DFT code, 3 runs (576 atoms): 55 to 64 s each on one H100.", "HSE06 single point of the host alone in the dipole's cell, with a search for lower electronic states, in our DFT code (576 atoms): 48 s on one H100.", "r²SCAN relaxation of carriers that the clean core traps, in the dipole's cell, with a search for lower electronic states, in our DFT code, 2 runs (576 atoms): 27 to 141 s each on one H100.", "HSE06 single point of carriers that the clean core traps, in the dipole's cell, with a search for lower electronic states, in our DFT code (576 atoms): 49 s on one H100.", "dielectric-dependent r²SCAN hybrid single point of the defect in the dipole's cell, with a search for lower electronic states, in our DFT code (576 atoms): 74 s on one H100.", "dielectric-dependent r²SCAN hybrid single point of the host alone in the dipole's cell, with a search for lower electronic states, in our DFT code (576 atoms): 67 s on one H100.", "r²SCAN relaxation of the host alone in the perfect supercell, with a search for lower electronic states, in our DFT code (576 atoms): 24 s on one H100.", "r²SCAN relaxation of the defect in the perfect supercell, with a search for lower electronic states, in our DFT code, 5 runs (576 atoms): 31 to 80 s each on one H100.", "HSE06 single point of the defect in the perfect supercell, with a search for lower electronic states, in our DFT code, 2 runs (576 atoms): 56 to 58 s each on one H100.", "HSE06 single point of the host alone in the perfect supercell, with a search for lower electronic states, in our DFT code (576 atoms): 50 s on one H100.", "dielectric-dependent r²SCAN hybrid single point of the defect in the perfect supercell, with a search for lower electronic states, in our DFT code (576 atoms): 74 s on one H100.", "dielectric-dependent r²SCAN hybrid single point of the host alone in the perfect supercell, with a search for lower electronic states, in our DFT code (576 atoms): 72 s on one H100."]}